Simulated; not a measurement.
{"formula": "Ba2Ag2NiO2Se2", "space_group": "I4/mmm", "property": "vacancy", "of": {"defect": "Ag vacancy", "charge": 0}, "method": {"name": "r²SCAN supercell, relaxed in a fixed cell", "program": "dft", "known_error": "In 25 pure metals the vacancy's energy was 0.3 eV from the measured one on average and up to 1.1 eV off, and five vacancies other than O's in compounds with a gap were 0.2 to 1.1 eV too low; no alloy or metallic compound was checked, and of magnetic compounds only two oxides, whose O vacancies were 0.3 and 0.9 eV too high."}, "notes": ["It is in an antiferromagnetic supercell of 72 atoms that repeats every 11.9 Å.", "This functional tends to spread holes that may really be localised, with a distortion and a deep level, and no starting structure was made to localise a single one.", "Only the neutral defect was calculated, though in a crystal with a gap a charged one may cost less.", "The remaining notes are on the crystal's structure and ground state.", "r²SCAN can choose the wrong magnetic order, or give one to a crystal that really has none."], "caution": "Some of these results are doubtful; see the notes after them.", "values": {"formation_energy_with_its_atom_put_in_its_element_eV": 0.59, "the_same_with_no_atom_moved_eV": 0.78, "element_as": "fcc Ag (space group Fm-3m)", "change_of_net_moment_muB": null}, "structure": {"cell": {"a": 4.218, "c": 20.013}, "sites": [["Ag", "4d", 0, 0.5, 0.25], ["Ba", "4e", 0, 0, 0.4143], ["Ni", "2a", 0, 0, 0], ["O", "4c", 0, 0.5, 0], ["Se", "4e", 0, 0, 0.161]], "relaxed_in": "r²SCAN", "starting_structure": "a calculated one from the Open Quantum Materials Database"}, "ground_state": {"method": "r²SCAN", "program": "dft", "energy_above_hull_meV_per_atom": 62, "magnetic_order": "antiferromagnetic"}, "notes_on_the_results": {"notes": ["Relaxing moves the nearest atoms: 4 Se by 0.03 Å outwards; 4 Ag by 0.18 Å inwards.", "It has no net moment in this cell, where both spins share an odd number of electrons equally, though a lone vacancy would have at least one unpaired. The crystal's gap in r²SCAN is 0.53 eV, and the vacancy leaves 1.0 holes in the valence band or near it. Electrons or holes crowd the band of so small a cell, and an estimate of that, 0.07 eV, has been taken off the energy.", "A learned potential (PET-OMat) gave DFT its first guess, and found no other low minimum by pushing the atoms around this vacancy.", "The crystal lies above a mixture that has elemental Ag, so Ag's chemical potential in it may be above the element's, which would raise the energy by as much.", "The remaining notes are on the crystal's structure and ground state.", "Without a U, the gap in r²SCAN of a compound with moments on an open d shell can be several times too narrow."]}, "run_times": {"this_property": ["The learned potential PET-OMat, relaxations of a supercell with a vacancy (71 atoms, 1 defect position): 38 s on 16 vCPUs (Intel Xeon).", "r²SCAN relaxation in a fixed cell, 2 runs (9 k-points, spin-polarised, 5 steps): 1.9 min (71 atoms) and 2.0 min (72 atoms) on 16 vCPUs (Intel Xeon).", "r²SCAN single point, 4 runs (spin-polarised): from 29 s (18 atoms, 192 k-points) to 7.8 min (71 atoms, 48 k-points) on 16 vCPUs, summing to 11 min.", "r²SCAN single point (18 atoms, 36 k-points, spin-polarised): 35 s on 4 vCPUs (Intel Xeon).", "Together these used 4.1 vCPU-hours.", "Its runs, timed or not, include those on the perfect crystal, but not any shared ones behind its element's energy."]}}